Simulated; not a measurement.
{"formula": "CsZn2ScBr8", "space_group": "R-3", "property": "Bader charges", "method": {"name": "r²SCAN+rVV10, with Bader's analysis of the density", "program": "our DFT code", "known_error": "In our tests on over 100 crystals, our DFT code's and VASP's mean charges of an element differed by 0.01 e in the median, and by about 0.3 e at most, in perchlorates, where our DFT code's match a calculation with all the electrons."}, "notes": ["A Bader charge is not an oxidation state: in a salt it's usually smaller, and in an alloy it also counts how the atoms share the space.", "Our own script averages the atoms' charges, and gives any maximum of the density on a bond between two like atoms of a non-metal or metalloid to those atoms.", "The remaining notes are on the crystal's structure and ground state.", "The gap of a halide in r²SCAN+rVV10 is typically 25 to 35% too narrow, by our tests."], "caution": "The crystal's structure or ground state is in some doubt; see the notes after the results.", "structure": {"cell": {"a": 6.629, "c": 28.671}, "sites": [["Cs", "3a", 0, 0, 0], ["Zn", "6c", 0, 0, 0.2482], ["Sc", "3b", 0, 0, 0.5], ["Br", "6c", 0, 0, 0.3293], ["Br", "18f", -0.0006, 0.3477, 0.22]], "relaxed_in": "r²SCAN+rVV10", "starting_structure": "a calculated one from the Alexandria database"}, "values": {"mean_charges_e": {"Cs": 0.87, "Zn": 1.03, "Sc": 1.93, "Br": -0.61}, "mean_basin_volumes_Å3": {"Cs": 38.8, "Zn": 13.8, "Sc": 10.4, "Br": 35.9}}, "ground_state": {"method": "r²SCAN+rVV10", "program": "our DFT code", "energy_above_hull_meV_per_atom": 39, "magnetic_order": "none"}, "notes_on_the_results": {"notes": ["The remaining notes are on the crystal's structure and ground state.", "The crystal's relaxation moved far from the starting structure."]}, "run_times": {"this_property": ["Our DFT code, r²SCAN+rVV10 single point with Bader charges (12 atoms, 108 k-points): 57 s on 4 vCPUs (Intel Xeon)."]}}